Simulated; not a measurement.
{"formula": "Ba3SrSi2", "space_group": "Pmc2_1", "property": "band gap under pressure", "method": {"name": "r²SCAN, from cells of slightly less and more volume with the shape and atoms relaxed, at 0 K", "program": "dft", "known_error": "In our tests of r²SCAN on nine mostly stiff crystals without moments, the gap's dE/d ln V was on average 1.0 eV from the measured one and its dE/dP 7 meV per GPa, though a soft crystal's error per GPa can be many times that."}, "caution": "Some of these results are doubtful; see the notes after them.", "values": {"gap_slope_with_pressure_meV_per_GPa": -38.3, "gap_slope_with_log_volume_eV": 0.9, "least_direct_gap_slope_with_log_volume_eV": 0.9, "hydrostatic_bulk_modulus_GPa": 23.6}, "structure": {"cell": {"a": 5.372, "b": 10.114, "c": 8.278}, "sites": [["Ba", "2a", 0, 0.0798, 0], ["Ba", "2a", 0, 0.3345, 0.3673], ["Ba", "2b", 0.5, 0.1685, 0.6642], ["Sr", "2b", 0.5, 0.4166, 0.0308], ["Si", "2a", 0, 0.3514, 0.7741], ["Si", "2b", 0.5, 0.1528, 0.2586]], "relaxed_in": "r²SCAN", "starting_structure": "a calculated one from the Alexandria database"}, "ground_state": {"method": "r²SCAN", "program": "dft", "energy_above_hull_meV_per_atom": 34, "band_gap_eV": 0.41, "magnetic_order": "none"}, "notes_on_the_results": {"notes": ["With 2% less and more volume (steps of 0.02 in ln V), and the shape and atoms relaxed, the pressure changes by +0.49 and −0.46 GPa, which is a bulk modulus of 23.6 GPa. Each 1% of volume changes a by 0.31%, b by 0.27% and c by 0.42%.", "The r²SCAN gap changes by −19 meV when squeezed and by +17 meV when stretched, so dE/d ln V is 0.90 eV and dE/dP is −38.3 meV per GPa.", "The gap stays direct, so the least direct gap has nearly the same slope.", "A slope of under 1 eV in the volume is within the method's error, so even its sign is unsure.", "The remaining notes are on the crystal's structure and ground state.", "In r²SCAN, a gap as narrow as this crystal's is often half the real one, or less."]}, "run_times": {"this_property": ["r²SCAN relaxation in a fixed cell, 6 runs (12 atoms, 90 k-points): from 11 s (1 step) to 23 s (5 steps) on 16 vCPUs (AMD EPYC), summing to 1.8 min.", "r²SCAN single point with band energies, 3 runs (12 atoms, 48 k-points, bands at 52 k-points): 13 to 17 s each on 16 vCPUs (AMD EPYC), summing to 43 s.", "Together these used 40 vCPU-minutes."]}}